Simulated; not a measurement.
{"material": "amorphous SiO₂/largely crystalline HfO₂ with an oxide layer of 50% Ca and 50% Ta", "family": "dipole layers between amorphous silica and largely crystalline hafnia", "design": {"dopant": "Ta", "codopant": "Ca", "share": 50}, "added_cations_1e14_per_cm2": {"Ca": 3.63, "Ta": 3.63}, "method": "Learned potentials made this structure. NEP89 quenched the two films, and PET-MAD relaxed them, and then, with every mass set to 25 u, melted the middle of the stack at 5000 K, held it at 3200 K for 4.5 ps, cooled it to 1400 K in 9 ps and then to 100 K, and relaxed it. r²SCAN at 500 eV (PAW, Γ point, dipole correction) then relaxed it for up to 12 steps, towards 0.12 eV/Å. Atoms tagged 0 stayed where the potentials put them, and those tagged 2 moved as one body. The undoped stacks' and crystalline oxides' values were calculated beforehand in the DFT code, with the same PAW files. A threshold shift is the vacuum step of a blank, which is the same stack with a layer of HfO₂, less this stack's.", "check_against_measurements": "This method missed its check: for six elements, differences between mean shifts were 0.32 V off, where 0.25 was allowed and predicting no change gives 0.44. That supports a large change's direction, and not its size. The other quantities are unchecked. No measured shift was compared for Ca.", "limits": "There is no silicon channel, gate metal or fixed charge, and the layer was put at the interface by hand. The potentials have no explicit long-range electrostatics. PET-MAD's energies favour large dipoles more than r²SCAN's do, so it probably exaggerates differences between layers. The slab's free faces can set its gap. The melt's height is fixed by an assumed volume for each oxide, which the added thickness mostly repeats.", "note": "This is one small glass. Its step scatters from glass to glass by 0.6 to 1.2 V, depending on the layer, so only the mean of many is a prediction. A state's shares are as the DFT code divides it among the atoms, and another division would give other shares.", "zero_of_the_shifts": "The blank only adds HfO₂ to HfO₂, which should shift nothing, yet its vacuum step lies 0.26 ± 0.05 V from that of the stack with no layer, for an unknown cause. So the zero of these shifts is unsure by about that much, and those from the blank were mostly more negative than the measured ones.", "threshold_shift_of_all_cells_V": {"mean": -0.554, "standard_error": 0.076, "cells": 128, "mean_from_the_stack_with_no_layer": -0.289}, "r2SCAN": {"vacuum_step_hafnia_less_silica_eV": -1.431, "slab_gap_eV": 3.765, "highest_filled_state_shares": {"O": 0.95, "Si": 0.0, "Hf": 0.03, "Ca": 0.01, "Ta": 0.0}, "lowest_empty_state_shares": {"O": 0.36, "Si": 0.0, "Hf": 0.12, "Ca": 0.01, "Ta": 0.51}, "threshold_shift_V": -0.346, "largest_force_left_eV_per_angstrom": 0.07, "dopants": {"Ca": {"effective_coordination_number": 4.52, "oxygen_bond_angstrom": 2.33, "share_of_its_oxygens_on_Si": 0.21, "share_of_its_oxygens_on_Hf": 0.58}, "Ta": {"effective_coordination_number": 5.24, "oxygen_bond_angstrom": 1.963, "share_of_its_oxygens_on_Si": 0.14, "share_of_its_oxygens_on_Hf": 0.67}}, "Si_O_Si_bridges": 45, "oxygens_on_one_Si": 6, "O_O_bonds": 0}, "structure_from_the_learned_potentials": {"cell_angstrom": [10.5, 10.5, 30.0], "elements": "O O Si O Si Si Si O O O O Si O O O O O O O Si O Si O Si O Si Si O O Si O Si O O O O O Si O O Si O Si Si O O Si O O O O Si Si O O O Si O Si O O O O O O O O Si O Si Si O O O O O Hf O O Hf Hf Hf O O Hf O O O O O Hf O O Hf Hf Hf Hf O O O O O Hf O Hf O O O Hf O O O O O O O Hf Hf Hf Hf Hf O Hf Hf O O O O O O Hf O O Hf O O O Hf O O Hf O O O Ca O O O Ca O O O Ta Ta O O Ta O O O O O O Ta Ca Ca", "tags": "1010111001001001011010101001001001000011101110100000010011100111011000101121211111112112222112121211112112212112222211111121211111112111122111111111111111111111111111", "positions_angstrom": [[3.314, 1.321, 10.175], [4.858, 1.587, 7.862], [5.135, 7.078, 9.715], [4.294, 5.002, 6.941], [0.838, 4.8, 11.568], [3.873, 0.822, 11.59], [9.72, 10.052, 13.748], [9.667, 4.363, 6.345], [8.791, 8.791, 8.488], [1.566, 3.759, 12.568], [9.619, 6.216, 8.008], [8.195, 3.984, 6.966], [4.453, 6.651, 11.145], [8.882, 0.385, 5.394], [7.023, 5.058, 6.61], [10.197, 5.706, 12.38], [2.601, 3.229, 6.129], [6.713, 9.15, 12.652], [8.45, 2.553, 10.994], [2.325, 1.642, 6.23], [9.048, 8.563, 13.798], [7.65, 1.052, 6.24], [9.197, 0.456, 12.516], [9.894, 7.629, 8.745], [4.646, 9.919, 11.265], [5.708, 5.776, 7.198], [1.197, 8.036, 6.469], [7.848, 6.881, 12.422], [0.794, 8.129, 8.066], [0.125, 5.529, 6.915], [2.667, 8.044, 12.746], [8.999, 10.402, 8.494], [2.305, 1.253, 7.833], [3.4, 5.642, 13.443], [0.942, 1.291, 5.487], [7.701, 0.554, 7.792], [5.988, 5.991, 8.785], [3.509, 1.893, 8.74], [2.518, 0.271, 12.328], [6.198, 8.259, 10.112], [3.135, 6.6, 12.101], [0.524, 9.231, 5.616], [6.177, 9.5, 11.179], [2.404, 9.564, 13.382], [4.822, 4.46, 18.678], [8.339, 3.732, 8.563], [7.49, 8.034, 13.518], [3.242, 3.494, 8.749], [4.696, 9.592, 7.306], [5.389, 7.23, 6.536], [7.774, 2.646, 6.187], [4.857, 0.524, 6.605], [4.173, 8.086, 7.214], [8.212, 5.152, 10.679], [3.883, 7.493, 8.707], [3.593, 0.827, 5.621], [8.903, 3.832, 10.081], [0.96, 4.393, 15.18], [8.984, 6.343, 11.443], [1.544, 5.079, 7.575], [6.196, 0.616, 5.706], [7.113, 0.263, 10.76], [4.786, 1.914, 12.244], [9.743, 7.324, 10.363], [0.556, 6.672, 5.848], [9.498, 0.427, 9.928], [1.977, 5.904, 11.184], [10.387, 0.167, 5.974], [2.803, 8.039, 6.353], [2.924, 4.26, 7.344], [8.543, 0.938, 11.109], [10.269, 0.291, 7.584], [3.453, 4.681, 15.966], [8.431, 1.121, 21.772], [6.023, 4.539, 22.782], [4.944, 2.88, 21.207], [1.748, 6.285, 23.759], [4.968, 6.275, 21.168], [6.702, 2.983, 17.112], [8.47, 7.067, 17.793], [5.595, 6.489, 18.98], [0.264, 10.009, 16.729], [4.065, 9.781, 17.349], [8.319, 7.965, 21.87], [9.433, 1.036, 23.537], [4.322, 8.126, 19.563], [0.225, 4.526, 20.719], [6.021, 1.038, 22.79], [8.219, 2.786, 23.884], [3.078, 8.037, 23.721], [6.911, 6.291, 22.164], [5.803, 0.916, 15.431], [9.742, 6.383, 19.244], [1.748, 9.782, 23.763], [4.03, 8.03, 21.921], [6.911, 2.787, 22.165], [1.385, 2.954, 20.091], [8.217, 6.281, 23.88], [9.343, 0.907, 17.561], [4.099, 6.669, 17.478], [6.745, 8.101, 18.419], [7.231, 5.813, 20.042], [9.435, 4.537, 23.524], [4.614, 0.98, 19.653], [5.562, 2.518, 18.748], [3.074, 1.034, 23.71], [10.496, 2.778, 22.821], [9.431, 8.504, 16.928], [6.911, 9.788, 22.168], [8.355, 4.446, 21.839], [4.115, 2.126, 17.307], [8.216, 9.782, 23.89], [10.496, 6.284, 22.824], [10.495, 9.782, 22.832], [6.02, 8.038, 22.791], [0.708, 4.532, 24.597], [3.97, 4.561, 21.894], [3.948, 1.083, 21.723], [5.503, 9.754, 19.087], [8.872, 4.404, 19.793], [7.592, 1.249, 16.295], [2.736, 4.694, 20.025], [9.433, 8.037, 23.533], [1.179, 6.155, 20.09], [3.076, 4.538, 23.709], [2.49, 6.37, 21.872], [2.085, 1.108, 20.446], [2.51, 9.622, 21.903], [6.414, 4.646, 14.818], [6.775, 0.724, 18.13], [2.682, 8.214, 17.914], [4.919, 9.771, 21.379], [0.708, 1.037, 24.606], [8.537, 0.931, 19.552], [1.783, 6.146, 18.118], [8.5, 2.856, 15.405], [8.936, 5.978, 16.035], [1.747, 2.784, 23.757], [0.707, 8.031, 24.604], [7.137, 10.026, 20.229], [1.093, 9.882, 20.323], [9.987, 2.421, 19.704], [7.309, 2.783, 19.996], [2.543, 2.948, 21.91], [0.091, 6.97, 15.02], [6.75, 5.809, 17.347], [9.362, 0.266, 15.151], [1.527, 8.328, 16.303], [0.034, 2.865, 16.71], [8.941, 4.144, 17.837], [3.365, 2.419, 14.635], [0.03, 4.079, 10.333], [7.685, 4.48, 16.177], [3.678, 0.776, 16.043], [9.729, 9.948, 19.97], [3.402, 9.885, 14.599], [3.105, 4.746, 17.8], [1.778, 3.378, 18.103], [0.798, 9.603, 13.828], [6.719, 7.654, 14.816], [1.452, 9.928, 18.352], [1.76, 0.898, 16.184], [1.758, 8.045, 19.877], [2.486, 4.027, 14.267], [5.666, 2.665, 13.977], [5.071, 6.386, 15.359]]}, "structure_after_r2SCAN": {"cell_angstrom": [10.5, 10.5, 30.0], "elements": "O O Si O Si Si Si O O O O Si O O O O O O O Si O Si O Si O Si Si O O Si O Si O O O O O Si O O Si O Si Si O O Si O O O O Si Si O O O Si O Si O O O O O O O O Si O Si Si O O O O O Hf O O Hf Hf Hf O O Hf O O O O O Hf O O Hf Hf Hf Hf O O O O O Hf O Hf O O O Hf O O O O O O O Hf Hf Hf Hf Hf O Hf Hf O O O O O O Hf O O Hf O O O Hf O O Hf O O O Ca O O O Ca O O O Ta Ta O O Ta O O O O O O Ta Ca Ca", "tags": "1010111001001001011010101001001001000011101110100000010011100111011000101121211111112112222112121211112112212112222211111121211111112111122111111111111111111111111111", "positions_angstrom": [[3.305, 1.334, 10.174], [4.858, 1.587, 7.862], [5.126, 7.059, 9.714], [4.294, 5.002, 6.941], [0.803, 4.77, 11.543], [3.842, 0.733, 11.554], [9.663, 10.035, 13.714], [9.667, 4.363, 6.345], [8.791, 8.791, 8.488], [1.527, 3.721, 12.531], [9.619, 6.216, 8.008], [8.195, 3.984, 6.966], [4.425, 6.62, 11.133], [8.882, 0.385, 5.394], [7.023, 5.058, 6.61], [10.17, 5.681, 12.361], [2.601, 3.229, 6.129], [6.644, 9.132, 12.646], [8.388, 2.542, 10.982], [2.325, 1.642, 6.23], [8.986, 8.554, 13.779], [7.65, 1.052, 6.24], [9.13, 0.45, 12.501], [9.894, 7.629, 8.745], [4.596, 9.837, 11.17], [5.708, 5.776, 7.198], [1.197, 8.036, 6.469], [7.82, 6.87, 12.401], [0.794, 8.129, 8.066], [0.125, 5.529, 6.915], [2.597, 7.994, 12.711], [8.999, 10.402, 8.494], [2.305, 1.253, 7.833], [3.347, 5.6, 13.401], [0.942, 1.291, 5.487], [7.701, 0.554, 7.792], [5.988, 5.991, 8.785], [3.509, 1.893, 8.74], [2.474, 0.196, 12.265], [6.215, 8.21, 10.114], [3.089, 6.562, 12.065], [0.524, 9.231, 5.616], [6.144, 9.465, 11.154], [2.34, 9.513, 13.339], [4.711, 4.434, 18.633], [8.339, 3.732, 8.563], [7.437, 8.012, 13.494], [3.242, 3.494, 8.749], [4.696, 9.592, 7.306], [5.389, 7.23, 6.536], [7.774, 2.646, 6.187], [4.857, 0.524, 6.605], [4.173, 8.086, 7.214], [8.185, 5.14, 10.678], [3.883, 7.493, 8.707], [3.593, 0.827, 5.621], [8.868, 3.817, 10.082], [0.88, 4.361, 15.121], [8.961, 6.333, 11.427], [1.544, 5.079, 7.575], [6.196, 0.616, 5.706], [7.077, 0.229, 10.735], [4.795, 1.758, 12.254], [9.732, 7.319, 10.362], [0.556, 6.672, 5.848], [9.477, 0.433, 9.929], [1.938, 5.869, 11.141], [10.387, 0.167, 5.974], [2.803, 8.039, 6.353], [2.924, 4.26, 7.344], [8.49, 0.929, 11.089], [10.269, 0.291, 7.584], [3.362, 4.661, 15.926], [8.287, 1.101, 21.727], [5.877, 4.52, 22.734], [4.796, 2.862, 21.172], [1.603, 6.266, 23.71], [4.829, 6.257, 21.115], [6.602, 2.947, 17.062], [8.357, 7.033, 17.73], [5.479, 6.466, 18.941], [0.177, 9.98, 16.676], [3.964, 9.754, 17.295], [8.181, 7.941, 21.819], [9.288, 1.018, 23.488], [4.212, 8.119, 19.512], [0.102, 4.509, 20.676], [5.876, 1.02, 22.741], [8.074, 2.767, 23.835], [2.932, 8.018, 23.672], [6.765, 6.272, 22.115], [5.708, 0.894, 15.403], [9.617, 6.348, 19.185], [1.603, 9.764, 23.714], [3.884, 8.013, 21.873], [6.766, 2.769, 22.116], [1.258, 2.932, 20.034], [8.072, 6.262, 23.831], [9.248, 0.87, 17.526], [3.989, 6.64, 17.445], [6.629, 8.07, 18.356], [7.107, 5.786, 19.995], [9.29, 4.518, 23.476], [4.528, 0.948, 19.614], [5.452, 2.49, 18.689], [2.928, 1.016, 23.662], [10.351, 2.76, 22.772], [9.354, 8.456, 16.891], [6.766, 9.77, 22.119], [8.215, 4.422, 21.791], [4.014, 2.096, 17.259], [8.071, 9.764, 23.841], [10.35, 6.265, 22.775], [10.35, 9.764, 22.784], [5.875, 8.02, 22.742], [0.563, 4.513, 24.548], [3.823, 4.545, 21.85], [3.824, 1.061, 21.677], [5.398, 9.726, 19.002], [8.753, 4.375, 19.752], [7.498, 1.218, 16.252], [2.608, 4.676, 19.964], [9.288, 8.018, 23.484], [1.048, 6.136, 20.029], [2.93, 4.52, 23.66], [2.349, 6.338, 21.829], [1.983, 1.094, 20.366], [2.362, 9.602, 21.86], [6.314, 4.63, 14.776], [6.674, 0.697, 18.078], [2.571, 8.181, 17.876], [4.773, 9.753, 21.367], [0.562, 1.018, 24.557], [8.422, 0.898, 19.515], [1.663, 6.127, 18.06], [8.385, 2.827, 15.34], [8.852, 5.923, 16.001], [1.602, 2.765, 23.708], [0.561, 8.012, 24.556], [7.003, 10.002, 20.185], [0.986, 9.869, 20.265], [9.862, 2.392, 19.687], [7.172, 2.756, 19.957], [2.39, 2.937, 21.863], [0.022, 6.908, 15.01], [6.632, 5.778, 17.293], [9.302, 0.252, 15.114], [1.438, 8.3, 16.253], [-0.066, 2.84, 16.63], [8.827, 4.092, 17.799], [3.304, 2.384, 14.582], [-0.006, 4.048, 10.317], [7.578, 4.445, 16.132], [3.59, 0.746, 15.983], [9.618, 9.932, 19.95], [3.331, 9.833, 14.561], [2.994, 4.725, 17.763], [1.649, 3.363, 18.049], [0.736, 9.585, 13.783], [6.676, 7.618, 14.795], [1.348, 9.897, 18.302], [1.674, 0.867, 16.131], [1.652, 8.02, 19.842], [2.427, 3.999, 14.236], [5.641, 2.639, 13.923], [4.998, 6.375, 15.336]]}, "run_times": ["melt and quench of 2 cells with the learned potential PET-MAD, 64 runs (166 atoms): 2,098 to 5,606 s each on 4 vCPUs (AMD EPYC, Intel Xeon).", "r²SCAN relaxation, 128 runs (166 atoms): 123 to 838 s each on 16 vCPUs (AMD EPYC, Intel Xeon).", "HSE06 single point, 4 runs (166 atoms): 647 to 908 s each on 16 vCPUs (AMD EPYC, Intel Xeon)."]}